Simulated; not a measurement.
{"material": "amorphous Ti₀.₆Al₀.₄O₁.₈ on GaN", "family": "amorphous insulators on GaN and silicon carbide", "design": {"channel": "GaN", "host": "Ti", "guest": "Al", "share": 0.4, "nitrogen": 0}, "what": "one cell of amorphous Ti₀.₆Al₀.₄O₁.₈", "formula": "Al16Ti24O72", "method": "Quenched from the melt with the learned potential PET-MAD, which also gave the vibrations, and relaxed with its cell in r²SCAN (our DFT code). The gap with vibrations is from one snapshot, so its difference from the gap at rest is noisy. A gap is at Γ. It passes over one filled level for every 20 anions, and up to as many empty ones that are spread over fewer than ten atoms. The optical permittivity is from r²SCAN in VASP.", "check_against_measurements": {"summary": "Barriers for holes were compared with 18 photoemission values from three groups, mostly of simple oxides on GaN. A change of insulator within one group's values was 0.63 eV off, against 1.03 eV for predicting no change, but among the metal oxides alone it was hardly better than predicting no change. Barriers for electrons failed the same check (1.6 eV off, no better than no change), and oxynitrides, the interface's own dipole and the other properties are unchecked.", "properties": {"barrier for holes": {"bar": "missed, with an error in a change of 0.63 eV, where 0.5 was allowed and predicting no change gives 1.03", "least_change_taken_as_resolved": "0.65 eV"}}, "failed": {"barrier for electrons": "an error in a change of 1.63 eV, against a bar of 0.50 and 1.60 for predicting no change"}}, "known_limit": "Against 12 measured cases on GaN and SiC, ten of this method's conduction edges were within about 0.8 eV, as often high as low. MgO's was about 3 eV too low, and that of an oxide of Al and Ti 1.5 eV too high. So a change in the barrier for electrons between insulators was no better than predicting none.", "caveats": ["By our own rule, a cell is partly crystallised if its cations' strongest Bragg peak is over half a perfect crystal's. Glassy ones have 0.15 to 0.4 of it, and some lie between.", "The hybrid's gaps of these glasses can miss those of real films by about 2 eV either way. Silica's is 9.9 eV against a measured 8.9 (Afanas'ev and Stesmans, 2000), and MgO's barriers on GaN are 2.3 eV for holes and 0.1 for electrons, against a measured 1.2 and 2.8 (Supardan and colleagues, 2019)."], "quench_ps": 14.4, "partly_crystallised": false, "density_g_cm3": 3.029, "optical_permittivity_zz": 3.751, "gap_ev": {"r2scan": 3.163, "hse06": 4.436, "dielectric_dependent_pbe0": 5.38, "dielectric_dependent_pbe0_with_vibrations": 5.382}, "cations": {"Al": {"anions_around": 4.188, "median_bond_angstrom": 1.773}, "Ti": {"anions_around": 5.333, "median_bond_angstrom": 1.912}}, "largest_force_left_ev_angstrom": 0.021, "structure_from_learned_potential": {"lattice_angstrom": [[11.453, 0.0, 0.0], [0.0, 11.453, 0.0], [0.0, 0.0, 11.453]], "sites_fractional": [["O", 0.0539, 0.9228, 0.5774], ["O", 0.5694, 0.0611, 0.3786], ["O", 0.2924, 0.9816, 0.9947], ["Ti", 0.2374, 0.4944, 0.4111], ["O", 0.9698, 0.4614, 0.1754], ["Ti", 0.3797, 0.4198, 0.6828], ["Ti", 0.2979, 0.4186, 0.1716], ["O", 0.9275, 0.2608, 0.0459], ["Ti", 0.2269, 0.2149, 0.517], ["O", 0.3209, 0.2973, 0.6201], ["O", 0.8683, 0.2808, 0.811], ["O", 0.0145, 0.6515, 0.1037], ["O", 0.7295, 0.0568, 0.2362], ["O", 0.0766, 0.0561, 0.8476], ["O", 0.0375, 0.7199, 0.3225], ["Ti", 0.4086, 0.7952, 0.4734], ["Al", 0.5887, 0.2937, 0.6018], ["Ti", 0.8111, 0.1868, 0.9363], ["O", 0.4421, 0.5752, 0.7874], ["Ti", 0.2077, 0.6545, 0.6131], ["O", 0.8329, 0.631, 0.2954], ["Al", 0.9505, 0.8119, 0.6227], ["Al", 0.4623, 0.0849, 0.49], ["Ti", 0.1936, 0.7653, 0.309], ["O", 0.1731, 0.5883, 0.9604], ["O", 0.5175, 0.4328, 0.5502], ["O", 0.8668, 0.1679, 0.4274], ["O", 0.8962, 0.8588, 0.2002], ["Al", 0.9594, 0.0527, 0.5028], ["O", 0.6284, 0.6581, 0.1492], ["O", 0.3334, 0.152, 0.4309], ["O", 0.6066, 0.2856, 0.4042], ["Al", 0.0804, 0.1327, 0.7217], ["O", 0.5066, 0.7078, 0.5499], ["O", 0.1885, 0.5283, 0.2647], ["O", 0.7073, 0.8076, 0.3422], ["Ti", 0.9596, 0.5565, 0.5468], ["O", 0.7833, 0.2913, 0.2532], ["Al", 0.9886, 0.3729, 0.7872], ["O", 0.9351, 0.4318, 0.4531], ["O", 0.6359, 0.8725, 0.8695], ["Al", 0.8569, 0.3642, 0.1421], ["O", 0.8892, 0.7075, 0.5174], ["O", 0.6382, 0.6267, 0.9314], ["O", 0.5352, 0.3489, 0.7524], ["Ti", 0.5593, 0.9515, 0.2641], ["Ti", 0.8662, 0.8007, 0.3621], ["Al", 0.5359, 0.2846, 0.8998], ["Al", 0.6832, 0.6627, 0.2921], ["O", 0.8856, 0.9316, 0.4435], ["O", 0.6373, 0.8912, 0.1245], ["O", 0.4289, 0.1914, 0.9567], ["Ti", 0.2132, 0.9422, 0.5487], ["O", 0.1593, 0.3509, 0.4381], ["Ti", 0.537, 0.419, 0.3574], ["Ti", 0.3177, 0.539, 0.9042], ["O", 0.3959, 0.9496, 0.5273], ["O", 0.7365, 0.2754, 0.6095], ["O", 0.7612, 0.4523, 0.0645], ["O", 0.078, 0.1475, 0.4589], ["O", 0.3058, 0.4046, 0.8323], ["O", 0.2689, 0.8013, 0.6071], ["O", 0.3422, 0.2644, 0.1654], ["O", 0.3079, 0.525, 0.575], ["Ti", 0.9665, 0.789, 0.0355], ["Al", 0.8179, 0.1873, 0.6943], ["O", 0.9911, 0.7251, 0.8876], ["O", 0.2055, 0.9, 0.3942], ["O", 0.8305, 0.0379, 0.0012], ["O", 0.4781, 0.8358, 0.3319], ["O", 0.1586, 0.3832, 0.0839], ["Ti", 0.0617, 0.6089, 0.8207], ["O", 0.0905, 0.2837, 0.723], ["Al", 0.1437, 0.0165, 0.9729], ["O", 0.8104, 0.8253, 0.9941], ["Ti", 0.7877, 0.9517, 0.1302], ["O", 0.9708, 0.5005, 0.6985], ["O", 0.8528, 0.8622, 0.7293], ["Ti", 0.3479, 0.1326, 0.0734], ["O", 0.3632, 0.5073, 0.0623], ["O", 0.261, 0.7992, 0.175], ["O", 0.9418, 0.1129, 0.6438], ["O", 0.4325, 0.0042, 0.164], ["Ti", 0.9988, 0.282, 0.3974], ["O", 0.1103, 0.575, 0.4974], ["O", 0.005, 0.4693, 0.9085], ["Al", 0.0668, 0.5085, 0.0486], ["O", 0.3727, 0.4307, 0.3389], ["Ti", 0.6094, 0.7777, 0.9998], ["O", 0.6688, 0.2315, 0.9588], ["O", 0.4569, 0.7876, 0.0159], ["O", 0.7665, 0.0858, 0.8006], ["O", 0.1693, 0.1432, 0.0621], ["O", 0.5481, 0.4298, 0.9501], ["Ti", 0.7819, 0.9269, 0.8519], ["Al", 0.3578, 0.8797, 0.088], ["Ti", 0.5889, 0.5292, 0.8127], ["Al", 0.0749, 0.2536, 0.1058], ["O", 0.294, 0.6824, 0.4118], ["Al", 0.5847, 0.5764, 0.5511], ["O", 0.204, 0.0879, 0.6291], ["O", 0.0634, 0.905, 0.0375], ["O", 0.0525, 0.7008, 0.6685], ["O", 0.6184, 0.5646, 0.3971], ["O", 0.5214, 0.1608, 0.6008], ["Ti", 0.7272, 0.1833, 0.3454], ["Al", 0.971, 0.6006, 0.2432], ["O", 0.0301, 0.2538, 0.2528], ["O", 0.2218, 0.6129, 0.7647], ["Ti", 0.6221, 0.5105, 0.0737], ["O", 0.6662, 0.5627, 0.6795], ["O", 0.5661, 0.4312, 0.2058]]}, "structure_after_r2scan": {"lattice_angstrom": [[11.505, -0.044, 0.043], [-0.044, 11.352, 0.005], [0.043, 0.005, 11.468]], "sites_fractional": [["O", 0.0542, 0.9232, 0.577], ["O", 0.5673, 0.0675, 0.376], ["O", 0.2908, 0.9775, 0.9908], ["Ti", 0.2389, 0.4975, 0.409], ["O", 0.9703, 0.4592, 0.1775], ["Ti", 0.3798, 0.4222, 0.6813], ["Ti", 0.2961, 0.4178, 0.1711], ["O", 0.927, 0.2596, 0.045], ["Ti", 0.2266, 0.2172, 0.515], ["O", 0.316, 0.2997, 0.6211], ["O", 0.8643, 0.283, 0.8128], ["O", 0.0178, 0.6517, 0.1082], ["O", 0.7293, 0.0573, 0.2374], ["O", 0.077, 0.0411, 0.8421], ["O", 0.0374, 0.7196, 0.326], ["Ti", 0.4073, 0.797, 0.4691], ["Al", 0.5894, 0.2955, 0.5999], ["Ti", 0.8071, 0.1862, 0.9373], ["O", 0.4435, 0.578, 0.7866], ["Ti", 0.2074, 0.6542, 0.616], ["O", 0.8343, 0.6273, 0.2967], ["Al", 0.9527, 0.811, 0.6253], ["Al", 0.4612, 0.0883, 0.4887], ["Ti", 0.1925, 0.7677, 0.3074], ["O", 0.1738, 0.5892, 0.9613], ["O", 0.515, 0.4345, 0.5511], ["O", 0.8673, 0.1679, 0.4264], ["O", 0.8936, 0.8565, 0.2022], ["Al", 0.9592, 0.0531, 0.5043], ["O", 0.6323, 0.6565, 0.149], ["O", 0.3333, 0.1547, 0.4289], ["O", 0.6098, 0.2899, 0.4085], ["Al", 0.0806, 0.1302, 0.7238], ["O", 0.5045, 0.7103, 0.5465], ["O", 0.1866, 0.5276, 0.264], ["O", 0.7105, 0.8029, 0.3482], ["Ti", 0.9613, 0.5536, 0.5498], ["O", 0.7834, 0.2914, 0.2525], ["Al", 0.9879, 0.3725, 0.7942], ["O", 0.9379, 0.4307, 0.453], ["O", 0.6375, 0.8719, 0.8715], ["Al", 0.8572, 0.364, 0.1407], ["O", 0.8923, 0.7051, 0.5213], ["O", 0.6395, 0.6265, 0.9305], ["O", 0.5357, 0.351, 0.7514], ["Ti", 0.5538, 0.9591, 0.2589], ["Ti", 0.8674, 0.798, 0.3658], ["Al", 0.5347, 0.2849, 0.8973], ["Al", 0.6862, 0.6603, 0.2916], ["O", 0.8858, 0.9313, 0.4459], ["O", 0.6354, 0.891, 0.127], ["O", 0.4253, 0.1918, 0.9513], ["Ti", 0.213, 0.9449, 0.546], ["O", 0.16, 0.3519, 0.4356], ["Ti", 0.537, 0.4193, 0.3552], ["Ti", 0.3195, 0.5408, 0.9054], ["O", 0.3949, 0.9517, 0.5245], ["O", 0.7359, 0.2745, 0.6109], ["O", 0.7641, 0.4514, 0.0611], ["O", 0.0775, 0.1481, 0.4581], ["O", 0.3092, 0.4056, 0.8342], ["O", 0.2672, 0.8021, 0.6018], ["O", 0.3393, 0.2624, 0.1639], ["O", 0.3093, 0.5279, 0.5739], ["Ti", 0.9657, 0.7883, 0.0392], ["Al", 0.8182, 0.1883, 0.6955], ["O", 0.9926, 0.7273, 0.8912], ["O", 0.2059, 0.9034, 0.3912], ["O", 0.8294, 0.0366, 0.0022], ["O", 0.4773, 0.84, 0.3277], ["O", 0.158, 0.3829, 0.0837], ["Ti", 0.0638, 0.6102, 0.8243], ["O", 0.0909, 0.2809, 0.7384], ["Al", 0.1432, 0.0119, 0.9697], ["O", 0.809, 0.8224, 0.9973], ["Ti", 0.7866, 0.9493, 0.133], ["O", 0.9746, 0.4988, 0.7018], ["O", 0.8548, 0.8606, 0.7319], ["Ti", 0.344, 0.1332, 0.0675], ["O", 0.3626, 0.5086, 0.0637], ["O", 0.2618, 0.7994, 0.1735], ["O", 0.9427, 0.1155, 0.6446], ["O", 0.43, 0.0066, 0.1584], ["Ti", 0.0003, 0.2806, 0.3932], ["O", 0.1121, 0.5745, 0.5006], ["O", 0.0034, 0.4714, 0.9131], ["Al", 0.068, 0.5091, 0.0512], ["O", 0.3726, 0.4319, 0.3363], ["Ti", 0.6108, 0.7758, 0.0011], ["O", 0.6645, 0.2295, 0.9591], ["O", 0.4578, 0.7845, 0.0155], ["O", 0.7677, 0.0849, 0.802], ["O", 0.1682, 0.1435, 0.0525], ["O", 0.5471, 0.4301, 0.95], ["Ti", 0.7834, 0.9249, 0.8543], ["Al", 0.3585, 0.8782, 0.0844], ["Ti", 0.5887, 0.5301, 0.8103], ["Al", 0.0741, 0.2514, 0.1025], ["O", 0.2945, 0.6832, 0.4053], ["Al", 0.5826, 0.579, 0.5496], ["O", 0.2029, 0.0901, 0.6283], ["O", 0.0614, 0.9067, 0.0445], ["O", 0.0549, 0.7023, 0.6728], ["O", 0.6169, 0.5644, 0.396], ["O", 0.5177, 0.1637, 0.6005], ["Ti", 0.7272, 0.1836, 0.3472], ["Al", 0.973, 0.5986, 0.2469], ["O", 0.0336, 0.2459, 0.2498], ["O", 0.2236, 0.6128, 0.7667], ["Ti", 0.6254, 0.5088, 0.0718], ["O", 0.6646, 0.5653, 0.6764], ["O", 0.5681, 0.428, 0.2043]]}, "run_times": ["r²SCAN and HSE06 on the channel's crystal in our DFT code (4 atoms): 11 s on 16 vCPUs (Intel Xeon).", "melt, quench and vibrations of the glass with PET-MAD, 6 runs (112 atoms): 2,667 to 2,996 s each on 4 vCPUs (AMD EPYC).", "r²SCAN relaxation of the glass in our DFT code, 6 runs (112 atoms): 187 to 575 s each on 16 vCPUs (AMD EPYC, Intel Xeon).", "levels of the glass in our DFT code, once with HSE06 and twice with dielectric-dependent PBE0, 6 runs (112 atoms): 313 to 1,207 s each on 16 vCPUs (AMD EPYC, Intel Xeon).", "melt and quench of the insulator on the channel with PET-MAD, 10 runs (289 atoms): 1,029 to 2,101 s each on 16 vCPUs (AMD EPYC, Intel Xeon).", "r²SCAN relaxation of the stack in our DFT code, 10 runs (379 atoms): 300 to 1,077 s each on 16 vCPUs (AMD EPYC, Intel Xeon)."]}